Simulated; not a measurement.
{"formula": "Na4Ag2BiP", "space_group": "Amm2", "property": "pair of antisites", "of": {"defect": "Ag and Na on each other's sites", "charge": 0}, "method": {"name": "r²SCAN supercell, relaxed in a fixed cell", "program": "dft", "known_error": "It wasn't checked against measurement; in our tests larger cells changed it by up to 0.52 eV, and may change it by more where the two atoms aren't neighbours or leave their sites."}, "notes": ["Two nearby atoms of unlike elements, from among Ag, Bi and Na, were exchanged in a supercell of 64 atoms that repeats every 11.8 Å, and all atoms were relaxed in the fixed cell.", "Only the neutral defect was calculated, though in a crystal with a gap a charged one may cost less.", "An element's sites are numbered in the order in which the structure lists them.", "The values leave out spin–orbit coupling.", "The remaining notes are on the crystal's structure and ground state.", "With spin–orbit coupling a gap in r²SCAN is usually too narrow, so it needn't be nearer the real one than the gap without."], "values": {"energy_to_exchange_two_nearby_atoms_eV": 1.01}, "structure": {"cell": {"a": 5.655, "b": 9.04, "c": 7.658}, "sites": [["Na", "4d", 0, 0.171, 0], ["Na", "4e", 0.5, 0.1844, 0.2889], ["Ag", "4c", 0.2517, 0, 0.6805], ["Bi", "2a", 0, 0, 0.3683], ["P", "2b", 0.5, 0, 0.9422]], "relaxed_in": "r²SCAN", "starting_structure": "a calculated one from the Open Quantum Materials Database"}, "ground_state": {"method": "r²SCAN", "program": "dft", "energy_above_hull_meV_per_atom": 18, "magnetic_order": "none"}, "notes_on_the_results": {"notes": ["The cheapest pair is Ag–Na2 (3.29 Å), whose exchange takes 1.01 eV.", "The mean distance to the atoms that were nearest to each site goes from 2.45 to 2.80 Å with Na on Ag's site (1 P) and from 3.26 to 3.35 Å with Ag on Na2's site (2 Na, 1 Ag, 2 Bi and 2 P, which end at 2.58 to 4.33 Å). Those atoms are each site's nearest before the swap, and needn't be so afterwards. The distances that shorten by 0.4 Å or more, to under 3.6 Å, are 1 Na–Na from 3.58 to 3.05 Å, 1 Ag–Na from 3.51 to 3.02 Å, 1 Ag–Na from 4.01 to 3.08 Å, 2 Ag–Ag from 3.71 to 2.94 Å and 1 Ag–P from 3.09 to 2.58 Å. In all, 2 Na and 1 Ag move by 0.7 to 1.2 Å.", "The crystal's gap in r²SCAN is 0.90 eV, and the swap leaves no level deep in it, and no free electrons or holes.", "A learned potential (PET-OMat) gave DFT its first guesses, and found no other low minimum by pushing the atoms around this pair, leaving aside any in which it goes back. Also relaxed: Ag–Na1 (3.23 Å), 0.05 eV higher; Ag–Na1 (3.58 Å), 0.13 eV higher; Ag–Na2 (3.71 Å), 0.30 eV higher; Ag–Bi (2.78 Å), 0.58 eV higher; Bi–Na1 (3.14 Å), 2.66 eV higher. Further pairs were relaxed only with that potential, which puts Bi–Na2 (3.34 Å) and Bi–Na1 (3.22 Å) higher, though it can misrank them.", "The remaining notes are on the crystal's structure and ground state.", "At its size, the gap in r²SCAN is typically 20 to 40% too narrow, by our tests, and can be under half the real one."]}, "run_times": {"this_property": ["The learned potential PET-OMat, relaxations of a supercell with an antisite pair (64 atoms, 8 defect positions): 68 s on 16 vCPUs (AMD EPYC).", "r²SCAN relaxation in a fixed cell, 7 runs (64 atoms, 9 k-points): from 51 s to 1.7 min (both of those: 5 steps) on 16 vCPUs (Intel Xeon), summing to 8.2 min.", "r²SCAN single point, 15 runs (64 atoms): from 68 s (9 k-points, spin-polarised) to 3.1 min (32 k-points) on 16 vCPUs (Intel Xeon), summing to 28 min.", "r²SCAN single point (8 atoms, 72 k-points): 13 s on 4 vCPUs (Intel Xeon).", "Together these used 10 vCPU-hours.", "Its runs, timed or not, include those on the perfect crystal."]}}